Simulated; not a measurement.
{"subject": "A step of wet etching: the Si–Si bond of SiH₂–SiH₂ in the ring SiH₂(SiH₂)₃, attacked in water by H₂O₂, as an oxidant, with 3 further water molecules", "context": "The cluster is a free molecule that stands for one site of amorphous silicon, with no lattice to hold it. The etchant is met in peroxide baths. Clusters and etchants are crossed systematically, so this needn't be a workable etch, and one step's rate isn't a film's etch rate.", "cluster_smiles": "[SiH2]1[SiH2][SiH2:2][SiH2:1]1", "etchant_smiles": "[OH:3][OH:4]", "numbered_atoms": "1 is the centre, 2 leaves it, and 3 or an atom like it attacks, and parts from 4. Protons on N, O, S and halogens are free to move, so the names are of the starting forms.", "total_charge": 0, "method": {"search": "A learned potential (OrbMol-v2), with a correction for the solvent that we fitted to DFT, searched at random for the complexes, intermediates and saddles, with protons passing directly or by way of the other molecules. It kept only paths on which the named etchant breaks the named bond, though a water may bind the centre too, and which leave the cluster's other bonds whole. So an attack by another of the molecules, on another bond or on a capping group may be faster. Most of that search ran on a quicker network that we taught to copy the potential, which then refined the lowest. All structures are closed shells, so no path by way of radicals, or of the solid's own electrons and holes, was searched.", "structures_and_vibrations": "B3LYP-D4 in PySCF, in a C-PCM continuum of water with SMD's radii (but at least 2 Å for metals), then converged the lowest candidates, followed each saddle downhill to both its ends by relaxations in short steps, and gave the vibrations, by differences of its forces. Its basis is def2-SVP on H to F, and def2-TZVP on heavier atoms without the main groups' f functions, with diffuse functions on N, chalcogens and halogens. Every structure, vibration and energy here is from DFT or beyond. ", "energies": "Final energies are single points by PySCF, in the def2-TZVPD basis with density fitting, in SMD's continuum of water at 25 °C, with SMD18's radii for Br and I and at least 2 Å for each metal. Elements past Kr have def2's scalar-relativistic core potentials, and there is no other relativity, no spin–orbit coupling and no counterpoise correction. The second continuum is C-PCM, with 1.2 times the van der Waals radii (1.32 Å for H, and at least 2.4 Å for metals) and no surface tensions. The values in a vacuum are on the same structures. There most ions with two or more negative charges don't bind their last electrons, which only the basis holds in. CCSD(T) is a composite estimate of its basis limit in a vacuum, with ωB97M-V's solvation energy added: Hartree–Fock in quadruple zeta, MP2's correlation extrapolated from triple and quadruple zeta (both by PySCF), and Psi4's DLPNO-CCSD(T) less its local MP2 in triple zeta, with its normal cut-offs, but for a tight one on pairs and looser ones on triples. The bases are jun-cc-pV(n+d)Z for H, B to F and Al to Cl, cc-pwCVnZ for the d block, and aug-cc-pwCVnZ less its highest diffuse shell for the heavier p block, with core potentials from Cu on. The d block's outer cores and the heavier p block's d shells are correlated, and other cores are frozen. On 14 small reactions of ours, the local approximation was 0.014 eV (0.6% of their mean size) from canonical CCSD(T) on average, and at most 0.04 eV (3%), and bound every complex a little too weakly.", "charges_and_bond_orders": "Charges, Wiberg's bond orders (both in intrinsic atomic orbitals) and frontier levels are ωB97M-V's in SMD. Atoms are numbered by their lines in that point's own structure, and angles are in degrees.", "free_energies": "A free energy adds to each method's energy the zero-point and thermal terms of a rigid rotor and harmonic oscillator, with Grimme's free-rotor entropy for soft modes, at 1 mol/L. Each state is the lowest arrangement that was found for it, with no symmetry number or entropy of conformers, so values are for one bond. Changes of conformer and of hydrogen bonds, the moves of protons away from an intermediate's centre or within the reactants' and products' complexes, and a metal's uptake of water are all taken to be fast.", "barriers_and_rates": "The barrier is the largest rise in free energy along the path, from the separate reactants, their complex, or any intermediate that is reached before that rise's top. B3LYP-D4, with estimated thermal terms, judges which minima off the path are so reached. But where such a minimum seemed deep enough to raise the barrier, and its way in lay within about 30 kJ/mol of that top, ωB97M-V at 25 °C settles it for all methods. Every method's barrier is along the path that is lowest by ωB97M-V, which needn't be its own lowest. Rates are Eyring's, with no tunnelling or recrossing. The continuum is that of pure water at 25 °C at every temperature, which is a rough stand-in for a hot or concentrated bath, and its own entropy is counted in the energy. Bringing molecules together costs a gas's entropy here, so a barrier from the separate reactants probably grows too fast with temperature, by roughly 15 kJ/mol in 100 K, and these rates give no reliable activation energy."}, "known_errors": "These calculations missed their check against measurements, in every method. On 31 measured rates of molecules in water, ωB97M-V's barriers are 13 kJ/mol (17%) off on average, which is over a hundredfold in rate. It orders 49 of 53 clearly different pairs of molecules' rates rightly, but its differences are about as far off as the measured ones are large. Against 19 etch rates of Si, Ge and their compounds, each taken as one site's barrier, it's 27 kJ/mol (30%) off, and orders only 16 of 21 clear pairs rightly, so it doesn't predict selectivities. Its 22 activation energies are 30 kJ/mol (51%) too low on average. No molecule tested an oxidation, fluoride's attack on Si, or any bond of Si or Ge but Si–O, and nothing tested HfO₂, ZrO₂, a low-k film or any III–V compound but AlN. For Si–Si and Si–H bonds, ωB97M-V's barriers are 4 kJ/mol (5%) off on average against five etch rates of silicon, in baths with no oxidant. In our oxidations by peroxides, ωB97M-V is on average 14 kJ/mol (about 12% of the barrier) above CCSD(T) at 100 highest saddles whose O–O is over 1.7 Å, by up to 49, but on average level with it at 292 shorter ones. So a barrier with a long O–O is probably too high, and its choice between two mechanisms with unlike O–O lengths is unreliable. The products' complex is the lowest oxidised form that was found, which may lie further steps beyond the last saddle. In our own tests, three new searches in place of the one, with an earlier and less thorough way of following them up, moved 102 barriers by 4 kJ/mol (6%) on average, 13 of them by over 10, and by at most 26. Converging and vibrating the structures again in a triple-zeta basis on every atom moved 21 smaller cases' barriers by 1.2 kJ/mol (1.4%) on average, and by at most 4. The forces leave out the grid's response. Adding it, on a finer grid, moved 34 structures' free energies by 0.3 kJ/mol on average (0.4% of a typical barrier), and by at most 3.", "separate_reactants": {"about": "The zero of every level is the cluster alone at 1 mol/L, and the etchant together with its waters at 1 mol/L, each in the continuum.", "cluster": {"centre": "Si4", "centre's_charge": 0.22, "centre's_neighbours": [{"atoms": "Si4–Si3", "group": "SiH₂(Si), which leaves", "length_ang": 2.366, "bond_order": 1.0, "charge": 0.22}, {"atoms": "Si4–Si1", "group": "SiH₂(Si)", "length_ang": 2.366, "bond_order": 1.0, "charge": 0.22, "angle_from_the_leaving_atom": 88}, {"atoms": "Si4–H11", "group": "H", "length_ang": 1.489, "bond_order": 0.96, "charge": -0.11, "angle_from_the_leaving_atom": 110}, {"atoms": "Si4–H12", "group": "H", "length_ang": 1.487, "bond_order": 0.96, "charge": -0.1, "angle_from_the_leaving_atom": 119}], "highest_filled_eV": -9.151, "lowest_empty_eV": 0.766}, "etchant_with_its_waters": {"molecules": "H₂O₂ + 3 H₂O", "highest_filled_eV": -10.452}}, "mechanism": "oxidation in one step", "lowest_path_found": [{"point": "the reactants' complex", "molecules": "Si₄H₈ + H₂O₂ + 3 H₂O", "free_energy_at_25_C_kJ_per_mol": {"ωB97M-V": 26.0, "PBE0-D3(BJ)": 30.3, "r²SCAN-D4": 28.1, "LC-ωPBE-D3(BJ)": 27.9, "CCSD(T)": 30.8, "ωB97M-V in C-PCM": 27.8}, "energy_without_thermal_terms_by_ωB97M-V_kJ_per_mol": -24.8, "centre": "Si4", "centre's_charge": 0.22, "centre's_neighbours": [{"atoms": "Si4–Si3", "group": "SiH₂(Si), which leaves", "length_ang": 2.371, "bond_order": 0.99, "charge": 0.23}, {"atoms": "Si4–Si1", "group": "SiH₂(Si)", "length_ang": 2.373, "bond_order": 0.99, "charge": 0.22, "angle_from_the_leaving_atom": 90}, {"atoms": "Si4–H16", "group": "H", "length_ang": 1.491, "bond_order": 0.96, "charge": -0.12, "angle_from_the_leaving_atom": 114}, {"atoms": "Si4–H17", "group": "H", "length_ang": 1.487, "bond_order": 0.96, "charge": -0.11, "angle_from_the_leaving_atom": 116}]}, {"point": "saddle 1", "what": "Between the two ends of its descents, Si3–O5 forms, Si4–O5 forms, Si4–Si3 breaks, O5–O6 breaks, H18 moves from O8 to O7, H20 moves from O7 to O6 and H22 moves from O5 to O8.", "unstable_mode_per_cm": "466i", "that_mode_mostly_changes": ["O5–O6", "Si3–O5"], "free_energy_at_25_C_kJ_per_mol": {"ωB97M-V": 116.2, "PBE0-D3(BJ)": 99.4, "r²SCAN-D4": 66.6, "LC-ωPBE-D3(BJ)": 137.2, "CCSD(T)": 114.7, "ωB97M-V in C-PCM": 125.0}, "energy_without_thermal_terms_by_ωB97M-V_kJ_per_mol": 67.6, "centre": "Si4", "centre's_charge": 0.55, "centre's_neighbours": [{"atoms": "Si4–Si3", "group": "SiH₂(Si), which leaves", "length_ang": 2.486, "bond_order": 0.71, "charge": 0.14}, {"atoms": "Si4–Si1", "group": "SiH₂(Si)", "length_ang": 2.455, "bond_order": 0.82, "charge": 0.1, "angle_from_the_leaving_atom": 80}, {"atoms": "Si4–O5", "group": "O(O)", "length_ang": 1.815, "bond_order": 0.46, "charge": -0.55, "hydrogen_bonds_accepted": 1, "angle_from_the_leaving_atom": 74}, {"atoms": "Si4–H16", "group": "H", "length_ang": 1.495, "bond_order": 0.91, "charge": -0.17, "angle_from_the_leaving_atom": 113}, {"atoms": "Si4–H17", "group": "H", "length_ang": 1.503, "bond_order": 0.87, "charge": -0.18, "angle_from_the_leaving_atom": 137}], "other_changing_bonds": [{"atoms": "Si3–O5", "length_ang": 2.64, "bond_order": 0.15}, {"atoms": "O5–O6", "length_ang": 1.636, "bond_order": 0.81}, {"atoms": "O5–H22", "length_ang": 1.555, "bond_order": 0.17}, {"atoms": "O8–H18", "length_ang": 1.022, "bond_order": 0.66}, {"atoms": "O8–H22", "length_ang": 1.031, "bond_order": 0.65}]}, {"point": "the products' complex", "molecules": "Si₄H₁₀O₂ + 3 H₂O", "free_energy_at_25_C_kJ_per_mol": {"ωB97M-V": -501.7, "PBE0-D3(BJ)": -483.8, "r²SCAN-D4": -497.2, "LC-ωPBE-D3(BJ)": -498.1, "CCSD(T)": -505.7, "ωB97M-V in C-PCM": -508.9}, "energy_without_thermal_terms_by_ωB97M-V_kJ_per_mol": -556.7, "centre": "Si4", "centre's_charge": 0.86, "centre's_neighbours": [{"atoms": "Si4–Si3", "group": "SiH₂(O)(Si), which leaves", "length_ang": 4.499, "bond_order": 0, "charge": 0.87}, {"atoms": "Si4–Si1", "group": "SiH₂(Si)", "length_ang": 2.347, "bond_order": 0.98, "charge": 0.18}, {"atoms": "Si4–O7", "group": "OH", "length_ang": 1.665, "bond_order": 0.75, "charge": -0.9, "hydrogen_bonds_accepted": 1}, {"atoms": "Si4–H16", "group": "H", "length_ang": 1.489, "bond_order": 0.9, "charge": -0.18}, {"atoms": "Si4–H17", "group": "H", "length_ang": 1.489, "bond_order": 0.91, "charge": -0.16}]}], "barrier": {"at_25_C_kJ_per_mol": {"ωB97M-V": 116.2, "PBE0-D3(BJ)": 99.4, "r²SCAN-D4": 66.6, "LC-ωPBE-D3(BJ)": 137.2, "CCSD(T)": 114.7, "ωB97M-V in C-PCM": 125.0}, "range_over_the_methods_kJ_per_mol": 70.6, "that_range_as_percent_of_ωB97M-V's_barrier": 61, "by_ωB97M-V_it_runs": "from the separate reactants to saddle 1", "its_parts_by_ωB97M-V_kJ_per_mol": {"energy_in_a_vacuum": 39.0, "the_continuum": 28.6, "zero_point_energy": -1.4, "thermal_enthalpy": -0.2, "minus_T_times_entropy": 50.2}, "the_same_rise_by_the_structures'_B3LYP-D4_kJ_per_mol": 109.5}, "rates": [{"celsius": 25, "barrier_by_ωB97M-V_kJ_per_mol": 116.2, "log10_of_the_rate_per_second_with_1_mol_per_L_of_etchant": {"ωB97M-V": -7.6, "PBE0-D3(BJ)": -4.6, "r²SCAN-D4": 1.1, "LC-ωPBE-D3(BJ)": -11.2, "CCSD(T)": -7.3, "ωB97M-V in C-PCM": -9.1}, "log10_of_the_dilute_rate_constant_from_the_separate_reactants_by_ωB97M-V_L_per_mol_s": -7.6}, {"celsius": 80, "barrier_by_ωB97M-V_kJ_per_mol": 126.0, "log10_of_the_rate_per_second_with_1_mol_per_L_of_etchant": {"ωB97M-V": -5.8, "PBE0-D3(BJ)": -3.3, "r²SCAN-D4": 1.6, "LC-ωPBE-D3(BJ)": -8.9, "CCSD(T)": -5.5, "ωB97M-V in C-PCM": -7.1}}], "another_path": {"mechanism": "oxidation in several steps", "points": ["the reactants' complex", {"point": "saddle 2", "what": "Between the two ends of its descents, Si4–O5 forms, H19 moves from O5 to O8 and H20 moves from O8 to O9.", "unstable_mode_per_cm": "511i", "that_mode_mostly_changes": ["O8–H20", "O9–H20"], "free_energy_at_25_C_kJ_per_mol": {"ωB97M-V": 91.0, "PBE0-D3(BJ)": 81.8, "r²SCAN-D4": 69.5, "LC-ωPBE-D3(BJ)": 95.6, "CCSD(T)": 104.7, "ωB97M-V in C-PCM": 99.1}, "energy_without_thermal_terms_by_ωB97M-V_kJ_per_mol": 44.3, "note": "By ωB97M-V, with the thermal terms, it lies under a neighbouring minimum, and so is no barrier from that side.", "centre": "Si4", "centre's_charge": 0.47, "centre's_neighbours": [{"atoms": "Si4–Si3", "group": "SiH₂(Si), which leaves", "length_ang": 2.39, "bond_order": 0.91, "charge": 0.14}, {"atoms": "Si4–Si1", "group": "SiH₂(Si)", "length_ang": 2.508, "bond_order": 0.78, "charge": 0.05, "angle_from_the_leaving_atom": 81}, {"atoms": "Si4–O5", "group": "O(O)", "length_ang": 1.943, "bond_order": 0.34, "charge": -0.5, "hydrogen_bonds_accepted": 2, "angle_from_the_leaving_atom": 88}, {"atoms": "Si4–H16", "group": "H", "length_ang": 1.495, "bond_order": 0.9, "charge": -0.17, "angle_from_the_leaving_atom": 128}, {"atoms": "Si4–H17", "group": "H", "length_ang": 1.492, "bond_order": 0.91, "charge": -0.17, "angle_from_the_leaving_atom": 117}], "other_changing_bonds": [{"atoms": "O5–H19", "length_ang": 1.569, "bond_order": 0.17}, {"atoms": "O8–H19", "length_ang": 1.022, "bond_order": 0.67}, {"atoms": "O8–H20", "length_ang": 1.24, "bond_order": 0.39}, {"atoms": "O9–H20", "length_ang": 1.181, "bond_order": 0.45}]}, {"point": "intermediate 1", "what": "an adduct", "molecules": "Si₄H₉O₂⁻ + H₃O⁺ + 2 H₂O", "free_energy_at_25_C_kJ_per_mol": {"ωB97M-V": 94.1, "PBE0-D3(BJ)": 86.0, "r²SCAN-D4": 74.0, "LC-ωPBE-D3(BJ)": 100.1, "CCSD(T)": 107.0, "ωB97M-V in C-PCM": 103.1}, "energy_without_thermal_terms_by_ωB97M-V_kJ_per_mol": 42.3, "centre": "Si4", "centre's_charge": 0.48, "centre's_neighbours": [{"atoms": "Si4–Si3", "group": "SiH₂(Si), which leaves", "length_ang": 2.391, "bond_order": 0.91, "charge": 0.14}, {"atoms": "Si4–Si1", "group": "SiH₂(Si)", "length_ang": 2.516, "bond_order": 0.77, "charge": 0.04, "angle_from_the_leaving_atom": 81}, {"atoms": "Si4–O5", "group": "O(O)", "length_ang": 1.925, "bond_order": 0.35, "charge": -0.51, "hydrogen_bonds_accepted": 2, "angle_from_the_leaving_atom": 88}, {"atoms": "Si4–H16", "group": "H", "length_ang": 1.495, "bond_order": 0.9, "charge": -0.17, "angle_from_the_leaving_atom": 128}, {"atoms": "Si4–H17", "group": "H", "length_ang": 1.493, "bond_order": 0.91, "charge": -0.17, "angle_from_the_leaving_atom": 118}]}, {"point": "saddle 3", "what": "Between the two ends of its descents, Si3–O5 forms, Si4–Si3 breaks, O5–O6 breaks, H23 moves from O8 to O9 and H24 moves from O9 to O6.", "unstable_mode_per_cm": "435i", "that_mode_mostly_changes": ["O5–O6", "Si3–O5"], "free_energy_at_25_C_kJ_per_mol": {"ωB97M-V": 117.0, "PBE0-D3(BJ)": 99.8, "r²SCAN-D4": 67.4, "LC-ωPBE-D3(BJ)": 137.0, "CCSD(T)": 119.8, "ωB97M-V in C-PCM": 124.3}, "energy_without_thermal_terms_by_ωB97M-V_kJ_per_mol": 67.8, "centre": "Si4", "centre's_charge": 0.56, "centre's_neighbours": [{"atoms": "Si4–Si3", "group": "SiH₂(Si), which leaves", "length_ang": 2.481, "bond_order": 0.71, "charge": 0.14}, {"atoms": "Si4–Si1", "group": "SiH₂(Si)", "length_ang": 2.465, "bond_order": 0.81, "charge": 0.09, "angle_from_the_leaving_atom": 80}, {"atoms": "Si4–O5", "group": "O(O)", "length_ang": 1.805, "bond_order": 0.48, "charge": -0.56, "hydrogen_bonds_accepted": 1, "angle_from_the_leaving_atom": 74}, {"atoms": "Si4–H16", "group": "H", "length_ang": 1.502, "bond_order": 0.87, "charge": -0.19, "angle_from_the_leaving_atom": 138}, {"atoms": "Si4–H17", "group": "H", "length_ang": 1.495, "bond_order": 0.91, "charge": -0.18, "angle_from_the_leaving_atom": 112}], "other_changing_bonds": [{"atoms": "Si3–O5", "length_ang": 2.638, "bond_order": 0.15}, {"atoms": "O5–O6", "length_ang": 1.618, "bond_order": 0.82}, {"atoms": "O8–H23", "length_ang": 1.065, "bond_order": 0.58}, {"atoms": "O9–H23", "length_ang": 1.429, "bond_order": 0.25}]}, "the products' complex"], "barrier_at_25_C_kJ_per_mol": {"ωB97M-V": 117.0, "PBE0-D3(BJ)": 99.8, "r²SCAN-D4": 74.0, "LC-ωPBE-D3(BJ)": 137.0, "CCSD(T)": 119.8, "ωB97M-V in C-PCM": 124.3}}, "net_reaction": {"about": "That bond's reaction with the neutral reagent, between separate molecules in the continuum with no explicit water, each at 1 mol/L but for water, which is pure. The path's own products may differ from these, as by taking up water. Against eight measured equilibria, ωB97M-V's net reactions are 28 kJ/mol (109%) too favourable for the four in which HF replaces a borate's OH, and 6 (47%) off on average for the rest.", "smiles": "OO + [SiH2]1[SiH2][SiH2][SiH2]1 >> O + O1[SiH2][SiH2][SiH2][SiH2]1", "free_energy_at_25_C_kJ_per_mol": {"ωB97M-V": -518.7, "PBE0-D3(BJ)": -493.6, "r²SCAN-D4": -507.1, "LC-ωPBE-D3(BJ)": -512.4, "CCSD(T)": -527.1, "ωB97M-V in C-PCM": -520.2}, "energy_without_thermal_terms_by_ωB97M-V_kJ_per_mol": -536.5}, "other_saddles_or_held_points": {"about": "These are the structures' own B3LYP-D4 energies, with no thermal terms, above the reactants' complex. None is on the paths above.", "list": [{"between": ["the reactants' complex", "an intermediate with the bond whole"], "is_a_saddle": true, "energy_kJ_per_mol": 71.5, "changing_bonds_ang": ["Si–O 1.94", "O–H 1.02", "O–H 1.24", "O–H 1.18"]}, {"between": ["the products' complex", "an intermediate with the bond whole"], "is_a_saddle": true, "energy_kJ_per_mol": 82.6, "changing_bonds_ang": ["Si–Si 2.47", "Si–O 1.82", "Si–O 2.67", "O–O 1.60", "O–H 1.47", "O–H 1.05"]}]}, "starts_in_the_search": 8189, "series": ["SiH₂ in a ring of SiH₂, in which what changes is the ring's size", "SiH₂–SiH₂ in the ring SiH₂(SiH₂)₃ with each etchant"], "structures_ang": {"the separate cluster": ["Si 0.739 1.471 -0.174", "Si 0.444 -0.444 -1.532", "Si -1.126 -1.212 0.062", "Si -0.057 0.184 1.644", "H -0.252 2.521 -0.538", "H 2.087 2.092 -0.084", "H 0.014 -0.269 -2.944", "H 1.668 -1.291 -1.502", "H -1.225 -2.670 0.334", "H -2.483 -0.688 -0.255", "H 1.068 -0.540 2.298", "H -0.877 0.846 2.693"], "the reactants' complex": ["Si -0.527 0.398 1.825", "Si 1.836 0.569 1.743", "Si 1.649 2.751 0.837", "Si -0.714 2.568 0.883", "O 1.434 -0.256 -1.907", "O 0.505 0.637 -1.261", "O -1.857 -0.278 -2.141", "O 0.981 -2.589 -0.642", "O -1.789 -2.722 -0.825", "H -1.151 -0.716 1.069", "H -1.047 0.335 3.222", "H 2.464 0.557 3.096", "H 2.548 -0.437 0.913", "H 2.168 3.801 1.761", "H 2.274 2.981 -0.492", "H -1.374 3.551 1.789", "H -1.396 2.645 -0.436", "H 1.317 -1.108 -1.399", "H -0.375 0.343 -1.629", "H -1.897 -1.176 -1.736", "H -1.883 -0.430 -3.098", "H 0.001 -2.687 -0.644", "H 1.231 -2.563 0.295", "H -2.156 -3.512 -1.253", "H -2.243 -2.662 0.031"], "saddle 1": ["Si -1.019 -2.740 -1.443", "Si -1.599 -0.818 -2.661", "Si -1.995 0.169 -0.565", "Si -0.295 -1.342 0.441", "O -0.487 0.043 1.599", "O 0.345 -0.033 3.006", "O 2.715 1.106 2.336", "O 0.856 2.119 0.885", "O 1.303 1.957 -1.647", "H -0.079 -3.700 -2.102", "H -2.282 -3.506 -1.198", "H -2.717 -0.839 -3.646", "H -0.414 -0.188 -3.310", "H -1.997 1.655 -0.439", "H -3.324 -0.309 -0.080", "H 1.088 -1.074 -0.059", "H -0.245 -2.342 1.562", "H 1.709 1.873 1.392", "H 0.227 -0.981 3.201", "H 1.981 0.562 2.723", "H 3.053 1.648 3.067", "H 0.225 1.336 1.115", "H 1.048 2.069 -0.120", "H 1.352 1.021 -1.905", "H 0.554 2.313 -2.154"], "the products' complex": ["Si 2.982 1.367 -0.246", "Si 2.537 -0.283 -1.860", "Si 0.347 -0.018 -2.676", "Si 1.440 1.199 1.515", "O -0.752 -0.024 -1.426", "O -2.143 0.925 2.430", "O -0.079 1.220 0.832", "O -2.010 -2.279 -0.502", "O -2.953 -1.620 1.975", "H 4.359 1.218 0.302", "H 2.876 2.711 -0.878", "H 2.685 -1.627 -1.234", "H 3.506 -0.185 -2.988", "H 0.257 1.254 -3.445", "H -0.055 -1.131 -3.572", "H 1.653 -0.067 2.270", "H 1.578 2.323 2.481", "H -2.728 -2.489 -1.119", "H -2.890 1.503 2.210", "H -0.879 1.142 1.439", "H -0.519 0.470 -0.591", "H -1.575 -1.477 -0.879", "H -2.472 -0.001 2.279", "H -2.550 -2.241 2.600", "H -2.614 -1.892 1.083"], "saddle 2": ["Si 1.221 -0.023 3.486", "Si -0.309 -1.762 3.038", "Si 0.256 -1.403 0.786", "Si 0.742 0.899 1.204", "O 0.246 1.270 -0.637", "O 0.370 2.679 -1.001", "O -2.296 0.728 -1.434", "O 0.954 0.027 -2.786", "O -1.297 -0.562 -3.436", "H 2.549 -0.686 3.710", "H 0.945 0.715 4.764", "H -0.133 -3.142 3.571", "H -1.724 -1.357 3.283", "H 1.562 -2.090 0.547", "H -0.647 -1.813 -0.329", "H 2.023 1.628 0.953", "H -0.375 1.756 1.698", "H -1.542 -0.136 -4.275", "H 0.769 0.498 -1.899", "H -0.172 -0.312 -3.180", "H -1.410 0.951 -1.039", "H -2.736 0.164 -0.779", "H 1.484 -0.762 -2.583", "H -1.814 -0.088 -2.692", "H 1.334 2.822 -0.972"], "intermediate 1": ["Si 1.207 -0.031 3.486", "Si -0.313 -1.773 3.018", "Si 0.251 -1.385 0.772", "Si 0.723 0.918 1.207", "O 0.231 1.297 -0.615", "O 0.356 2.710 -0.968", "O -2.238 0.744 -1.467", "O 1.026 0.007 -2.807", "O -1.333 -0.590 -3.370", "H 2.537 -0.693 3.709", "H 0.925 0.687 4.774", "H -0.131 -3.159 3.535", "H -1.731 -1.379 3.267", "H 1.564 -2.058 0.529", "H -0.645 -1.796 -0.348", "H 2.006 1.649 0.976", "H -0.392 1.766 1.724", "H -1.596 -0.201 -4.223", "H 0.835 0.478 -1.943", "H -0.304 -0.393 -3.215", "H -1.357 0.976 -1.050", "H -2.706 0.201 -0.812", "H 1.576 -0.759 -2.578", "H -1.814 -0.049 -2.592", "H 1.322 2.832 -1.012"], "saddle 3": ["Si -1.625 -2.332 -1.663", "Si -2.641 -0.318 -2.319", "Si -2.398 0.319 -0.069", "Si -0.412 -1.154 0.131", "O -0.304 0.010 1.506", "O 0.927 -0.169 2.540", "O 0.624 2.449 0.837", "O 2.730 1.717 -0.295", "O 3.191 -0.266 1.140", "H -0.904 -3.097 -2.731", "H -2.721 -3.239 -1.192", "H -4.012 -0.302 -2.902", "H -1.756 0.502 -3.194", "H -2.433 1.769 0.287", "H -3.505 -0.330 0.697", "H 0.035 -2.316 0.972", "H 0.720 -0.689 -0.727", "H 1.824 2.073 0.121", "H 0.659 -1.001 2.970", "H -0.005 2.927 0.275", "H 0.184 1.585 1.073", "H 2.540 1.413 -1.200", "H 2.985 0.862 0.287", "H 2.366 -0.296 1.707", "H 3.930 -0.115 1.750"]}, "run_times": ["search by a learned potential (OrbMol-v2) plus a model of solvation (25 atoms): 707 s on 32 vCPUs (AMD EPYC).", "convergence of saddles, with the descents to their ends, by B3LYP-D4 in C-PCM water, in PySCF, 5 runs (25 atoms): 484 to 1,222 s each on 8 vCPUs (AMD EPYC, Intel Xeon).", "relaxation of the lowest candidates by B3LYP-D4 in C-PCM water, in PySCF, 3 runs (25 atoms): 311 to 415 s each on 8 vCPUs (AMD EPYC, Intel Xeon).", "vibrations by B3LYP-D4 in C-PCM water, in PySCF, 7 runs (13 to 25 atoms): 96 to 775 s each on 16 vCPUs (AMD EPYC, Intel Xeon).", "def2-TZVPD single points in PySCF, in four functionals in SMD water, and in ωB97M-V also in C-PCM and a vacuum, 13 runs (3 to 25 atoms): 18 to 1,039 s each on 4 vCPUs (AMD EPYC, Intel Xeon).", "search by a learned potential (OrbMol-v2) plus a model of solvation, 3 runs (12 to 13 atoms): 18 to 121 s each on 16 vCPUs (AMD EPYC).", "relaxation of the lowest candidates by B3LYP-D4 in C-PCM water, in PySCF, 5 runs (3 to 13 atoms): 17 to 130 s each on 4 vCPUs (AMD EPYC, Intel Xeon).", "vibrations by B3LYP-D4 in C-PCM water, in PySCF, 4 runs (3 to 13 atoms): 7 to 185 s each on 4 vCPUs (AMD EPYC, Intel Xeon).", "search by a learned potential (OrbMol-v2) plus a model of solvation, 2 runs (3 to 4 atoms): 10 to 60 s each on 4 vCPUs (AMD EPYC)."]}